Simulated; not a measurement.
{"formula": "MgCdTe2", "space_group": "P3m1", "property": "relaxed structure and formation energy", "method": {"name": "r²SCAN+rVV10", "program": "dft", "known_error": "On compounds with a large volume per atom in our tests, it missed measured formation enthalpies by 0.06 eV per atom and volumes by 1.7% on average. Its competing phases and elements may have used one too. Put on one zero, their energies agreed within 0.13 meV per atom in nine of ten, but about one magnetic run in fifty ended in another state."}, "notes": ["A learned potential took the relaxation's first steps, and DFT finished it. No distortion of lower symmetry was looked for, except any that an order of spins or orbitals brings, so the crystal may be unstable against one.", "The values with spin–orbit coupling rest on a further run, with no atom moved. All the others leave it out.", "The hull is built from a list of measured and predicted phases of these elements, in the same method. Most of those were relaxed by a learned potential and then loosely by DFT, which in a few left the potential's cell as it was.", "A label such as Te1 counts that element's sites, in the structure's order.", "The formation energy is relative to hcp Mg, hcp Cd and trigonal Te.", "The gap in r²SCAN+rVV10 is typically 20 to 30% too narrow, by our tests.", "With spin–orbit coupling a gap in r²SCAN+rVV10 is usually too narrow, so it needn't be nearer the real one than the gap without."], "values": {"formation_energy_eV_per_atom": -0.769, "energy_above_hull_meV_per_atom": 4, "cohesive_energy_eV_per_atom": 2.81, "band_gap_eV": 1.85, "gap_is_direct": true, "least_direct_gap_eV": 1.85, "density_g_per_cm3": 4.78, "volume_Å3_per_atom": 34.04, "magnetic_order": "none", "formation_energy_with_spin_orbit_eV_per_atom": -0.761, "band_gap_with_spin_orbit_eV": 1.6, "least_direct_gap_with_spin_orbit_eV": 1.6, "dimensions_of_bonding": 3, "is_polar": true, "nearest_neighbours_Å": {"Mg–Te": 2.79, "Cd–Te": 2.82}, "neighbours": {"Mg": "4 Te at 2.79 Å [MgTe₄ tetrahedron]", "Cd": "4 Te (3 at 2.82 and 1 at 2.83 Å) [CdTe₄ tetrahedron]", "Te1": "1 Mg at 2.79 Å and 3 Cd at 2.82 Å", "Te2": "3 Mg at 2.79 Å and 1 Cd at 2.83 Å"}, "lowest_mixture_of_other_formulas": [{"formula": "CdTe", "space_group": "F-43m", "share_of_atoms": 0.5, "formation_energy_eV_per_atom": -0.517, "structure_is_from": "the Materials Project"}, {"formula": "MgTe", "space_group": "P6_3mc", "share_of_atoms": 0.5, "formation_energy_eV_per_atom": -1.029, "structure_is_from": "the Materials Project"}], "energy_above_that_mixture_meV_per_atom": 4}, "structure": {"cell": {"a": 4.584, "c": 7.483}, "sites": [["Mg", "1a", 0, 0, 0], ["Cd", "1b", "1/3", "2/3", 0.4951], ["Te", "1a", 0, 0, 0.6266], ["Te", "1b", "1/3", "2/3", 0.1175]], "relaxed_in": "r²SCAN+rVV10", "before_relaxation": {"source": "a calculated one from the Alexandria database", "space_group": "P3m1", "cell": {"a": 4.641, "c": 7.577}, "sites": [["Mg", "1a", 0, 0, 0], ["Cd", "1b", "1/3", "2/3", 0.4951], ["Te", "1a", 0, 0, 0.6268], ["Te", "1b", "1/3", "2/3", 0.1168]]}}, "notes_on_the_results": {"notes": ["Through its 4 Te, Mg shares corners with 6 Mg (Mg–Te–Mg 111°) and 6 Cd. Through its 4 Te, Cd shares corners with 6 Mg and 6 Cd (Cd–Te–Cd 109°).", "Another structure of this formula, one from the Materials Project in space group R3m, lies 1 meV per atom below the crystal, which counts as a tie, and has nearly the same volume.", "No moments survive from a start with parallel spins.", "The band gap is direct, at Γ."]}, "run_times": {"relaxation_and_ground_state": ["The learned potential PET-MAD, first guess at the structure, which DFT may not use (4 atoms): 10 s on 4 vCPUs (AMD EPYC).", "r²SCAN+rVV10 single point, 3 runs (4 atoms): from 4 s (75 k-points) to 12 s (320 k-points) on 4 vCPUs (AMD EPYC), summing to 25 s.", "r²SCAN+rVV10 relaxation (4 atoms, 75 k-points, 5 steps): 9 s on 4 vCPUs (AMD EPYC).", "r²SCAN+rVV10 single point with band energies, 2 runs (4 atoms, 75 k-points): 6 s (bands at 68 k-points) and 8 s (bands at 7 k-points) on 4 vCPUs (AMD EPYC).", "r²SCAN+rVV10+SOC single point with band energies (4 atoms, 75 k-points, bands at 8 k-points): 15 s on 4 vCPUs (AMD EPYC).", "r²SCAN+rVV10+SOC single point with band energies (4 atoms, 75 k-points, with a search for the band edges over many further k-points): 7 s on 16 vCPUs (AMD EPYC).", "Together these used 6.7 vCPU-minutes."]}}